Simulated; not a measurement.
{"formula": "C17H23NO4", "space_group": "P1", "property": "orbital make-up of the electronic states", "method": {"name": "r²SCAN+rVV10, with Löwdin's projections of the states", "program": "our DFT code", "known_error": "In our tests on 61 crystals, our DFT code and VASP agreed within 0.05 eV on a centre and 1 point on a share nine times in ten, but another choice of orbitals often changes a share by 10 to 60% of itself, and typically moves a centre by 0.1 eV, or by 0.3 for an early metal's d and 0.7 for a metal's p."}, "notes": ["Our DFT code projects the states on free atoms' orbitals, made orthogonal by Löwdin's method, and our own script averages over energy, so counts and shares are approximate.", "A shell's centre is the mean energy of the middle 80% of its filled states, over all its element's atoms, and its marks are the means around their 10% and 90% points. Its count includes its share of the bonds, so a formally empty shell has one too.", "What a shell has below the lowest energy that is counted, as in the 2s bands of N, O and F, is left out, so its count can be short.", "Energies are from the valence-band top, and states are counted down to −12 eV. A shell may have gaps between its marks, so its centre is a mean and needn't be a level. Weight in a distant band can pull a mark far out, and the centre too.", "The shares of the highest filled and the lowest empty state are means over any states that are degenerate with them. Those within 0.3 eV can differ, since a flatter band nearby can outweigh that state.", "The rest of the states lies in shells that aren't named, such as most elements' outer s, or in no orbital, as between the atoms.", "The remaining notes are on the crystal's structure and ground state.", "In a crystal of molecules, the gap in r²SCAN+rVV10 was typically 35 to 45% narrower than by G₀W₀ in our tests."], "structure": {"cell": {"a": 5.377, "b": 5.881, "c": 12.021, "alpha": 95.64, "beta": 92.76, "gamma": 108.74}, "sites": [["C", "1a", 0, 0, 0], ["C", "1a", -0.0053, 0.7112, 0.8389], ["C", "1a", 0.0234, 0.8265, 0.0817], ["C", "1a", 0.0419, 0.5415, 0.9185], ["C", "1a", 0.1045, 0.9471, 0.6846], ["C", "1a", 0.1767, 0.6692, 0.0325], ["C", "1a", 0.1958, 0.1434, 0.5162], ["C", "1a", 0.2292, 0.844, 0.7754], ["C", "1a", 0.3296, 0.3598, 0.3494], ["C", "1a", 0.342, 0.1753, 0.4121], ["C", "1a", 0.482, 0.4133, 0.2594], ["C", "1a", 0.5015, 0.0391, 0.3795], ["C", "1a", 0.646, 0.2807, 0.2291], ["C", "1a", 0.6527, 0.0915, 0.2886], ["C", "1a", 0.8038, 0.5694, 0.7369], ["C", "1a", 0.8316, 0.7495, 0.6503], ["C", "1a", 0.8669, 0.6507, 0.5324], ["H", "1a", -0.0169, 0.1005, 0.494], ["H", "1a", 0.0902, 0.1224, 0.7164], ["H", "1a", 0.1208, 0.93, 0.1616], ["H", "1a", 0.1553, 0.438, 0.8774], ["H", "1a", 0.1948, 0.1268, 0.9896], ["H", "1a", 0.1857, 0.5349, 0.0878], ["H", "1a", 0.2079, 0.4685, 0.3743], ["H", "1a", 0.2599, 0.3166, 0.5702], ["H", "1a", 0.2989, 0.7045, 0.7342], ["H", "1a", 0.3801, 0.7815, 0.0243], ["H", "1a", 0.477, 0.5631, 0.2147], ["H", "1a", 0.5091, 0.8936, 0.4265], ["H", "1a", 0.5217, 0.312, 0.79], ["H", "1a", 0.5869, 0.9554, 0.8522], ["H", "1a", 0.6691, 0.823, 0.6511], ["H", "1a", 0.7688, 0.3263, 0.1603], ["H", "1a", 0.7801, -0.013, 0.2661], ["H", "1a", 0.7706, 0.7173, 0.4669], ["H", "1a", 0.8004, 0.4537, 0.5173], ["H", "1a", 0.8253, 0.7124, 0.0971], ["H", "1a", 0.881, 0.426, 0.704], ["H", "1a", 0.8485, 0.4138, 0.9313], ["H", "1a", 0.8737, 0.1026, 0.0288], ["O", "1a", 0.1481, 0.7299, 0.5249], ["O", "1a", 0.446, 0.0241, 0.839], ["O", "1a", 0.5411, 0.4661, 0.7608], ["O", "1a", 0.8753, 0.8758, 0.8924], ["N", "1a", 0.2525, 0.971, 0.5848]], "relaxed_in": "r²SCAN+rVV10", "starting_structure": "a measured one from the Crystallography Open Database"}, "values": {"filled_shells": {"C 2p": {"electrons_per_atom": 2.8, "centre_eV": -4.79, "lower_mark_eV": -9.0, "upper_mark_eV": -1.3}, "H 1s": {"electrons_per_atom": 0.7, "centre_eV": -5.34, "lower_mark_eV": -9.7, "upper_mark_eV": -2.1}, "O 2p": {"electrons_per_atom": 4.6, "centre_eV": -3.91, "lower_mark_eV": -8.6, "upper_mark_eV": -0.7}, "N 2p": {"electrons_per_atom": 3.1, "centre_eV": -3.71, "lower_mark_eV": -8.8, "upper_mark_eV": 0.0}}, "shares_within_0.3_eV_of_the_valence_band_top_percent": {"N 2p": 41, "C 2p": 23, "O 2p": 20, "H 1s": 7, "the rest": 8}, "shares_within_0.3_eV_of_the_conduction_band_bottom_percent": {"C 2p": 89, "H 1s": 3, "the rest": 8}, "shares_of_the_highest_filled_state_percent": {"N 2p": 38, "C 2p": 27, "O 2p": 18, "H 1s": 8, "the rest": 8}, "shares_of_the_lowest_empty_state_percent": {"C 2p": 90, "H 1s": 2, "the rest": 8}}, "ground_state": {"method": "r²SCAN+rVV10", "program": "our DFT code", "energy_above_hull_meV_per_atom": 204, "magnetic_order": "none"}, "notes_on_the_results": {"notes": ["The remaining notes are on the crystal's structure and ground state.", "Its volume ends 8% smaller than in the measured structure from which it began. The calculation leaves out thermal and zero-point expansion."]}, "run_times": {"this_property": ["Our DFT code, r²SCAN+rVV10 single point with density of states (45 atoms, 75 k-points, 550-point k-mesh for the density of states): 2.0 min on 16 vCPUs (AMD EPYC)."]}}